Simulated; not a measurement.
{"film": "amorphous In–Ga–Zn oxide (In:Ga:Zn = 3:1:1)", "defect": "an oxygen vacancy", "series": "Oxygen vacancies in amorphous In–Ga–Zn oxide (In:Ga:Zn = 3:1:1), from site to site", "method": "Plane-wave PAW DFT in our DFT code, at the one k-point (¼, ¼, ¼) and at the film's own fixed lattice. r²SCAN found the structures, with the middle of a smooth cutoff at 330 eV in the searches and then at 540 eV. HSE06, DD-PBE0 and HISS are single points at those structures, at 510 eV. DD-PBE0 has 1/ε∞ = 0.26 of exact exchange, by the film's calculated ε∞, and HISS is a double range-separated hybrid. An even number of electrons was relaxed without spin, and then tested for a lower magnetic state in r²SCAN, but in the hybrids only at saddles with a narrow gap. \"HSE06, relaxed\" is no single point, but has each structure converged again in HSE06. At each charge DFT relaxed starting structures about the site, and for a full shell that stayed there a learned potential proposed more. The lowest form at the site was taken, which needn't be the lowest in the cell. Where hops were searched, it then settled, step by step, into any lower minimum that it reaches with its electrons kept, either over less than 0.2 eV or, if that minimum is no hop away, by a way no higher than its lowest hop. Values are for the settled form unless they say otherwise. A vacancy lies at that O site of the perfect film which is left over when all O are matched to those by the least movement, so it can move while trapped electrons stay on some of the same metals. An ionised one often settles at another site, and its main level then includes that move. Annealing, which wasn't done, would let an ionised one find lower sites and the glass close up further about it, and so raise its levels. A formation energy has the Fermi level at the conduction edge, counts O from ½O₂ and H from ½H₂ at rest, and has Kumagai and Oba's correction for a charge's images. A level (q/q′) is the Fermi level at which those charges tie. Levels are counted from the same method's conduction edge in the perfect cell, with its atoms at rest, so a negative one is in the gap and a positive one in the band. That edge is at Γ, from a 2×2×2 mesh. Electrons that spread over more than a quarter of the atoms are the band's, and give no value. Atoms' shares and charges, lengths and harmonic wavenumbers are r²SCAN's. A free energy adds the ideal gas and three modes for each atom that comes or goes, and no other change in the film's vibrations or edges. To see whether the glass itself had relaxed, each full shell's form was undone, with any missing O put back in the best of up to 25 holes. A form one hop away wasn't, and may include such a gain. It's the end of one of the lowest few hops, and others may end lower. In, Ga and Zn count as bonded to O within 2.65, 2.35 and 2.5 Å, and to H within 2.45, 2.2 and 2.25. A bond to O is broken or made if it passes that by 0.15 Å on both sides. Coordinates are in Å from the O, the vacant site, the H or the middle of two H.", "film's_making": "The film is modelled by 8 cubic, periodic and stoichiometric cells of 168 atoms, with no surface and no hydrogen of their own. A learned potential cooled each from a melt, at 10 K/ps from 1,900 to 700 K, at no pressure. r²SCAN relaxed the cells to zero pressure, though a cube keeps a shear stress of about 1 GPa, and aged them: it put a vacancy (neutral, and +2) or a proton at each O, or a hydride beside each metal atom, relaxed, undid that and relaxed again, and kept any form that was over 0.04 eV lower with no O–O or metal–metal bond. A wider search can still find lower ones. A sputtered or ALD film isn't made so, and its structure may differ.", "known_errors": "At 34 sites r²SCAN's search was repeated with twice the effort and another seed. Of their 60 forms, 49 kept their energy within 0.05 eV. Seven came out lower, by up to 0.4 eV (about 30% of r²SCAN's gap), and four higher, by up to 0.75. Forms in five compositions were relaxed again in cells eight times as large, in r²SCAN at the lower cutoff and with no new search. Some bare vacancies then gave their electrons to the band, and fell by 0.4 to 1.5 eV (30% of r²SCAN's gap or more), so the small cell can hold forms that a film wouldn't. They were all three neutral ones whose filled level lay within 0.3 eV of the conduction edge, three of 13 from there to 0.7, and seven of nine at +1 within 0.6, but none of 13 deeper forms. With electrons kept at the defect, 39 levels moved by 0.05 eV (root mean square; 4% of that gap), and 81 formation energies by 0.06, but 20 others, in which more than five atoms move over 0.5 Å, by 0.18 (15%). At the same structures, 16 r²SCAN levels differed in VASP by 0.04 eV, and 40 formation energies by 0.07 (root mean squares; 3 and 5% of the gap). From each method's conduction edge, 29 levels lay on average 0.57 eV higher in r²SCAN than in the RPA with G₀W₀'s edge, and 0.40 higher in HSE06 (19 and 14% of G₀W₀'s gap). DD-PBE0's and HISS's differed from the RPA's by 2 and 5% of it (root mean squares), though their gaps are 17% wider. Where the ionised vacancy barely stays at its site, how far it settles depends on the search. ", "lab_check": "We found no measured thermodynamic level or formation energy of this defect in an amorphous film, so those and their trends with composition are unchecked. In crystalline ZnO, each method makes the vacancy deep, with no stable +1 charge, as is observed. Its filled level's depth there was 32% (1.0 eV) less than its absorption peak's energy in HSE06, which misses our bar of 0.8 eV, and 9 to 11% less in DD-PBE0 and HISS. With no bar set, 53 neutral vacancies' filled levels in amorphous InGaZnO₄ were compared with the mean optical depths of states in two sorts of transistor, which were put down to vacancies only by comparison with DFT. On average HSE06's were 17 and 31% too shallow, DD-PBE0's 36 and 13% too deep, and HISS's within 15%. HSE06's gap of amorphous InGaZnO₄ is 21% under measured ones, and DD-PBE0's and HISS's are 8 to 9% over.", "cell": {"atoms": "In42 Ga14 Zn14 O98", "side_Å": 13.01, "film's_density_g/cm³": 6.27}, "site": "cell 1, site 127 (In2Ga2), an O that was chosen at random, apart from its cell's others", "that_O_in_the_perfect_film": {"its_metals_(and_how_many_O_each_has)": "Ga at 1.91 Å (5 O), Ga at 2.08 Å (5 O), In at 2.18 Å (6 O), In at 2.19 Å (6 O)", "Bader_charge_e": -1.32, "electron's_potential_energy_over_the_mean_at_O_eV": -0.26, "atoms_within_3.5_Å_xyz": "O 0.00 0.00 0.00; Ga -1.53 -0.87 -0.76; Ga 0.81 -1.72 0.83; In -0.39 1.03 1.88; In 1.47 1.38 -0.86; O -0.95 -2.18 0.83; O 1.14 -0.73 2.40; O 0.95 2.47 1.04; O 1.90 -2.09 -0.65; O -2.08 0.57 -2.02; O -0.94 -2.02 -2.06; O -1.80 2.32 0.87; O 1.87 0.04 -2.46; O 0.10 2.48 -1.94; O 3.28 0.22 0.31; O -1.83 -0.24 2.80; O -3.27 -0.97 -0.12"}, "cell's_gap_eV": {"r²SCAN": 1.2, "HSE06": 2.21, "DD-PBE0": 3.0, "HISS": 3.12, "HSE06, relaxed": 2.32}, "calculated_static_permittivity_in_the_correction": 13.9, "charges": [{"charge": "+2", "starting_structures": "30, of which 7 went to another place or bonding", "has_settled_at_another_O_site": {"its_metals_(and_how_many_O_each_has)": "Ga at 1.82 Å (5 O), In at 2.02 Å (5 O), Ga at 2.13 Å (5 O)", "Bader_charge_e": -1.32, "electron's_potential_energy_over_the_mean_at_O_eV": 0.15}, "from_the_chosen_site_Å": 2.52, "film's_change": {"furthest_move": "O by 2.22 Å", "move_over_0.5_Å": "3 O and 1 Ga", "bonds_broken": "4 In–O", "bonds_made": "4 In–O and 1 Ga–O"}, "atoms_within_3.5_Å_xyz": "O 1.42 -1.18 0.66; Ga 1.95 0.51 0.03; In -0.53 -1.96 0.45; O 0.88 1.90 -0.73; Ga -0.59 1.37 -1.75; O -2.13 1.06 -0.85; O 0.15 -0.04 -2.62; Zn -2.28 0.86 1.06; O -2.32 -1.09 0.93; O -0.86 1.84 1.96; O -1.49 -2.21 -1.50; O 2.14 1.51 1.59; O 3.02 -0.03 -1.38; In 0.56 3.14 1.09; In -3.14 -0.79 -1.13", "formation_energy_eV": {"r²SCAN": 2.4, "HSE06": 2.44, "DD-PBE0": 3.15, "HISS": 3.39, "HSE06, relaxed": 2.49}, "of_which_the_images'_correction_in_r²SCAN_eV": 0.31, "a_lower_form_one_hop_away": {"hop": "the vacancy moves", "barrier_in_r²SCAN_eV": 1.12, "formation_energy_eV": {"r²SCAN": 1.96, "HSE06": 2.07, "DD-PBE0": 2.77, "HISS": 3.04, "HSE06, relaxed": 2.12}}, "formation_energy_at_the_chosen_site,_before_it_settles_eV": {"r²SCAN": 3.28, "HSE06": 3.32, "DD-PBE0": 4.03, "HISS": 4.31, "HSE06, relaxed": 3.36}}, {"charge": "+1", "starting_structures": "4, of which 4 gave electrons to the conduction band", "no_form": "r²SCAN found none here, and the hybrids weren't tried."}, {"charge": "0", "starting_structures": "35, of which 18 gave electrons to the conduction band", "trapped_electrons": {"of_the_highest_filled_level": "In with 3 O has 21% (and gains 0.72 e), Ga with 4 O has 15% (and gains 0.48 e)", "closest_of_those_metals": "In–Ga at 2.65 Å, against 3.37 in the perfect film"}, "has_settled_at_another_O_site": {"its_metals_(and_how_many_O_each_has)": "Ga at 1.82 Å (5 O), In at 2.02 Å (5 O), Ga at 2.13 Å (5 O)", "Bader_charge_e": -1.32, "electron's_potential_energy_over_the_mean_at_O_eV": 0.15}, "from_the_chosen_site_Å": 2.52, "film's_change": {"furthest_move": "O by 2.35 Å", "move_over_0.5_Å": "2 O and 1 In", "bonds_broken": "2 In–O", "bonds_made": "2 In–O and 1 Ga–O"}, "atoms_within_3.5_Å_xyz": "In -0.41 -1.47 0.01; Ga 1.56 0.30 0.04; O 0.81 2.06 -0.80; Ga -0.67 1.52 -1.78; O -2.21 1.15 -0.89; Zn -2.30 0.85 1.03; O -2.36 -1.11 0.80; O -0.02 0.17 -2.83; O -0.91 1.88 1.94; O 1.97 1.41 1.53; O 2.45 -1.61 0.72; O 2.78 0.05 -1.39; O -1.56 -2.12 -1.71; In 0.50 3.19 1.03; In 0.49 1.09 3.27", "trapped_electrons'_Kohn–Sham_level_eV": {"r²SCAN": -1.0, "HSE06": -1.67, "DD-PBE0": -2.41, "HISS": -2.32, "HSE06, relaxed": -1.68}, "formation_energy_eV": {"r²SCAN": 2.85, "HSE06": 2.57, "DD-PBE0": 2.58, "HISS": 2.85, "HSE06, relaxed": 2.58}, "formation_energy_at_the_chosen_site,_before_it_settles_eV": {"r²SCAN": 4.32, "HSE06": 4.14, "DD-PBE0": 4.2, "HISS": 4.69, "HSE06, relaxed": 4.11}}], "level_(+2/0)_from_the_conduction_edge_eV": {"r²SCAN": 0.23, "HSE06": 0.06, "DD-PBE0": -0.28, "HISS": -0.27, "HSE06, relaxed": 0.04}, "that_level_with_the_lower_forms_one_hop_away_eV": {"r²SCAN": 0.45, "HSE06": 0.25, "DD-PBE0": -0.09, "HISS": -0.09, "HSE06, relaxed": 0.23}, "stable_charge_at_the_conduction_edge,_before_any_hop": {"r²SCAN": "+2", "HSE06": "+2", "DD-PBE0": "0", "HISS": "0", "HSE06, relaxed": "+2"}, "those_methods_agree_on_it": false, "levels_with_every_charge_at_the_chosen_site_eV": {"(+2/0)": {"r²SCAN": 0.52, "HSE06": 0.41, "DD-PBE0": 0.08, "HISS": 0.19, "HSE06, relaxed": 0.38}}, "note_on_the_runs": "A run of rough relaxations has up to four, with the time of all and the steps of the longest.", "run_times": ["rough r²SCAN relaxations of a search, in our DFT code, 31 runs (167 to 168 atoms): 60 to 592 s each on 8 vCPUs (AMD EPYC, Intel Xeon).", "relaxations with a learned potential, and not DFT, 2 runs (167 atoms): 7 to 8 s each on one shared H100.", "r²SCAN relaxation and single point, in our DFT code, 4 runs (167 atoms): 253 to 506 s each on 8 vCPUs (AMD EPYC, Intel Xeon).", "single points in HSE06, DD-PBE0, HISS, with the search for lower states, in our DFT code, 4 runs (167 to 168 atoms): 39 to 49 s each on one H200.", "HSE06 relaxation and single point, in our DFT code, 4 runs (167 to 168 atoms): 21 to 30 s each on one H200.", "rough r²SCAN relaxations of a search, in our DFT code, 2 runs (167 to 168 atoms): 144 to 275 s each on 4 vCPUs (AMD EPYC).", "single points in HSE06, DD-PBE0, HISS, with the search for lower states, in our DFT code (167 atoms): 42 s on one H100.", "HSE06 relaxation and single point, in our DFT code (167 atoms): 25 s on one H100.", "the molecule O₂ in each method, in our DFT code (2 atoms): 46 s on one H200.", "r²SCAN force constants by finite differences, in our DFT code (168 atoms): 284 s on 8 vCPUs (AMD EPYC).", "r²SCAN relaxation and single point, in our DFT code (168 atoms): 18 s on one H200.", "single points in r²SCAN, HSE06, DD-PBE0, HISS, with the search for lower states, in our DFT code (168 atoms): 128 s on one H200.", "single points in HSE06, with the search for lower states, in our DFT code (168 atoms): 41 s on one H200."]}